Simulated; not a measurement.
{"formula": "LaRhPdSn", "space_group": "P-6m2", "property": "plasma frequency and Fermi velocity", "method": {"name": "r²SCAN", "program": "The DFT code and BoltzTraP2 26.3.1", "known_error": "In our tests on 28 metals, its plasma frequencies missed the measured ones by 13% in the median and were mostly too high, most of all in the magnets Fe and FeSn, at 1.7 and 2.6 times the measured."}, "notes": ["BoltzTraP2 interpolated the bands from 264 irreducible k-points. The sums over the Fermi surface are at 300 K, without spin–orbit coupling. The plasma frequency is Drude's, unscreened. All electrons are taken to have one mean free path λ, which isn't calculated. Correlations that make electrons heavier are left out."], "structure": {"cell": {"a": 4.581, "c": 9.542}, "sites": [["La", "1a", 0, 0, 0], ["La", "1d", "1/3", "2/3", 0.5], ["Rh", "2g", 0, 0, 0.3139], ["Pd", "2h", "1/3", "2/3", 0.1724], ["Sn", "2i", "2/3", "1/3", 0.2583]], "relaxed_in": "r²SCAN", "starting_structure": "a calculated one from the Open Quantum Materials Database"}, "values": {"plasma_frequency_eV": 4.5, "rms_fermi_velocity_1e5_m_per_s": 5.85, "resistivity_times_mean_free_path_1e-16_ohm_m2": 15.3, "lowest_plasma_frequency_eV": 3.02, "highest_plasma_frequency_eV": 5.08, "resistivity_times_mean_free_path_along_best_axis_1e-16_ohm_m2": 12.3, "resistivity_times_mean_free_path_along_worst_axis_1e-16_ohm_m2": 29.4}, "ground_state": {"method": "r²SCAN", "program": "dft", "energy_above_hull_meV_per_atom": 43, "magnetic_order": "none"}, "notes_on_the_results": {"notes": ["The plasma frequency is 5.08 eV in the ab plane and 3.02 along c, with a root mean square of 4.50. On their own k-mesh, these sums have 0.49 states per eV and atom at the Fermi level.", "The resistivity times λ is 12.3 × 10⁻¹⁶ Ω m² in the ab plane and 29.4 along c, with a harmonic mean of 15.3."]}, "run_times": {"this_property": ["r²SCAN single point with band energies, 2 runs (8 atoms, 324 k-points): 37 s (bands at 96 k-points) and 42 s (bands at 42 k-points) on 4 vCPUs (Intel Xeon).", "r²SCAN single point with band energies, 3 runs (8 atoms, 324 k-points): from 11 s (bands at 264 k-points) to 26 s (bands at 320 k-points) on 16 vCPUs, summing to 62 s.", "BoltzTraP2, band interpolation and Boltzmann transport, 3 runs (8 atoms, 6 bands): from 6 s (42 irreducible k-points) to 7 s (264 irreducible k-points) on 4 vCPUs (AMD EPYC), summing to 19 s.", "Together these used 23 vCPU-minutes."]}}